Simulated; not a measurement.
{"formula": "C12H12Na2O14Rb2", "space_group": "P-1", "property": "Bader charges", "method": {"name": "r²SCAN+rVV10, with Bader's analysis of the density", "program": "our DFT code", "known_error": "In our tests on over 100 crystals, our DFT code's and VASP's mean charges of an element differed by 0.01 e in the median, and by about 0.3 e at most, in perchlorates, where our DFT code's match a calculation with all the electrons."}, "notes": ["Sites are numbered by element in the order of the structure's list, and are given only where an element's atoms differ by 0.05 e or more.", "A Bader charge is not an oxidation state: in a salt it's usually smaller, and in an alloy it also counts how the atoms share the space.", "Our own script averages the atoms' charges, and gives any maximum of the density on a bond between two like atoms of a non-metal or metalloid to those atoms.", "The remaining notes are on the crystal's structure and ground state.", "The gap in r²SCAN+rVV10 is typically 20 to 30% too narrow, by our tests."], "structure": {"cell": {"a": 5.831, "b": 8.362, "c": 10.181, "alpha": 71.95, "beta": 78.24, "gamma": 73.01}, "sites": [["Rb", "2i", 0.2075, 0.2128, 0.7092], ["Na", "2i", 0.2633, 0.8791, 0.5614], ["H", "1a", 0, 0, 0], ["H", "1h", 0.5, 0.5, 0.5], ["H", "2i", 0.0892, 0.604, 0.6677], ["H", "2i", 0.1992, 0.3823, 0.0041], ["H", "2i", 0.4148, 0.643, 0.8211], ["H", "2i", 0.4297, 0.204, 0.0723], ["H", "2i", 0.3734, 0.5481, 0.1003], ["C", "2i", 0.087, 0.1501, 0.1082], ["C", "2i", 0.2142, 0.3404, 0.2222], ["C", "2i", 0.2456, 0.1871, 0.354], ["C", "2i", 0.2417, 0.2725, 0.0954], ["C", "2i", 0.4056, 0.5251, 0.3087], ["C", "2i", 0.4068, 0.4434, 0.1952], ["O", "2i", -0.0195, 0.4526, 0.24], ["O", "2i", 0.0539, 0.8921, 0.7862], ["O", "2i", 0.079, 0.1931, 0.4548], ["O", "2i", 0.119, 0.0966, -0.0016], ["O", "2i", 0.3307, 0.6824, 0.2938], ["O", "2i", 0.4326, 0.0665, 0.3533], ["O", "2i", 0.496, 0.4176, 0.4209]], "relaxed_in": "r²SCAN+rVV10", "starting_structure": "a measured one from the Crystallography Open Database"}, "values": {"mean_charges_e": {"Rb": 0.9, "Na": 0.9, "H": 0.25, "C": 0.94, "O": -1.27}, "charges_of_unlike_sites_e": {"H1": 0.66, "H2": 0.64, "H3": 0.6, "H4": 0.06, "H5": 0.07, "H6": 0.07, "H7": 0.04, "C1": 1.72, "C2": 0.54, "C3": 1.74, "C4": -0.01, "C5": 1.67, "C6": -0.02, "O1": -1.17, "O2": -1.29, "O3": -1.31, "O4": -1.28, "O5": -1.26, "O6": -1.32, "O7": -1.28}, "mean_basin_volumes_Å3": {"Rb": 25.5, "Na": 8.4, "H": 5.0, "C": 6.0, "O": 17.0}}, "ground_state": {"method": "r²SCAN+rVV10", "program": "our DFT code", "energy_above_hull_meV_per_atom": 122, "magnetic_order": "none"}, "notes_on_the_results": {"notes": ["The basins leave out 2% of the cell, where the density is under 0.001 electrons per bohr³."]}, "run_times": {"this_property": ["Our DFT code, r²SCAN+rVV10 single point with Bader charges (42 atoms, 96 k-points): 43 s on 16 vCPUs (AMD EPYC)."]}}